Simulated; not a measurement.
{"formula": "RbYO2", "space_group": "R-3m", "property": "lattice thermal conductivity", "of": {"temperature_K": 600}, "method": {"name": "the phonons' Boltzmann equation with three-phonon, four-phonon and isotope scattering, and wave-like tunnelling between branches, on forces from r²SCAN", "program": "The DFT code, phono3py 4.13 and FourPhonon 1.3, with our own scripts for the force constants", "known_error": "In our test of r²SCAN near 300 K on 7 crystals with such strongly damped phonons, it was typically a factor of 1.4 from the measured value, and mostly too low."}, "notes": ["The crystal is taken as perfectly ordered, and any mixing of its elements on one kind of site, as in a solid solution, would usually lower the conductivity, and greatly if their masses differ widely.", "The conductivity is a mean over directions, for the perfect lattice as it is at 0 K, whether or not that survives to this temperature.", "The force constants were fitted to the forces in 108 randomly displaced supercells, with Born charges found by perturbation theory with r²SCAN.", "The strongest bonds set the cubic forces' share, which says little of a loosely held atom.", "The carriers' medians are weighted by the heat that each mode carries, and that of the free path needn't be the product of the other two. These medians follow whichever modes still carry the heat, so more scattering can raise them.", "Branches are counted from the lowest at each wavevector.", "The phonons' mesh has 3,969 wavevectors, and a listed mode's share of the heat is that of all its equivalent wavevectors together. The modes nearest Γ also stand for the longer waves that the mesh misses, so their shares, and those of the lowest frequencies, depend on the mesh. The four-phonon rates are sampled at random, so the lifetime and share of a mode that is scattered mostly that way can be far off.", "Tunnelling between branches is in the conductivity, and is left out of the shares of the heat and of the medians.", "Wavevectors q are in the reciprocal axes of the conventional cell.", "The remaining notes are on the crystal's structure and ground state.", "The gap in r²SCAN is typically 20 to 30% too narrow, by our tests."], "caution": "Some of these results are doubtful; see the notes after them.", "structure": {"cell": {"a": 3.482, "c": 19.517}, "sites": [["Rb", "3a", 0, 0, 0], ["Y", "3b", 0, 0, 0.5], ["O", "6c", 0, 0, 0.2253]], "relaxed_in": "r²SCAN", "starting_structure": "a calculated one from the Materials Project"}, "values": {"conductivity_W_per_m_K": 3.5, "conductivity_by_axis_W_per_m_K": {"a": 4.1, "b": 4.1, "c": 2.2}, "isotopically_pure_conductivity_W_per_m_K": 3.5, "conductivity_in_100_nm_grains_W_per_m_K": 3.0, "conductivity_by_axis_within_one_100_nm_grain_W_per_m_K": {"a": 3.6, "b": 3.6, "c": 1.7}, "frequency_below_which_heat_is_carried_in_100_nm_grains_cm-1": {"50%": 110, "90%": 291}, "percent_of_heat_by_the_lowest_three_branches_in_100_nm_grains": 45, "lattice_thermal_diffusivity_mm2_per_s": 1.5, "isochoric_heat_capacity_MJ_per_m3_K": 2.34, "heat_carriers": {"median_free_path_nm": 5.9, "median_speed_km_per_s": 3.1, "median_lifetime_ps": 2.5, "percent_of_heat_capacity_that_carries_half_the_heat": 3.8}, "frequency_below_which_heat_is_carried_cm-1": {"50%": 96, "90%": 238}, "percent_of_heat_by_frequency_cm-1": {"0 to 50": 26, "50 to 100": 27, "100 to 150": 21, "150 to 200": 12, "200 to 250": 5, "250 to 300": 2, "300 to 350": 3, "over 350": 4}, "percent_of_heat_by_branch": {"1": 14, "2": 19, "3": 19, "4": 11, "5": 17, "6": 11, "7 to 12": 9}, "modes_that_carry_the_most_heat": [{"branch": 3, "at": "q = (1/21, 0, 0)", "equivalent_wavevectors": 6, "frequency_cm-1": 32, "speed_km_per_s": 5.8, "lifetime_ps": 21, "percent_of_heat": 3.5}, {"branch": 1, "at": "q = (1/21, 0, 1/3)", "equivalent_wavevectors": 6, "frequency_cm-1": 23, "speed_km_per_s": 3.0, "lifetime_ps": 50, "percent_of_heat": 2.2}, {"branch": 2, "at": "q = (1/21, 0, 0)", "equivalent_wavevectors": 6, "frequency_cm-1": 19, "speed_km_per_s": 3.6, "lifetime_ps": 34, "percent_of_heat": 2.1}, {"branch": 2, "at": "q = (1/21, 0, 1/3)", "equivalent_wavevectors": 6, "frequency_cm-1": 28, "speed_km_per_s": 3.5, "lifetime_ps": 35, "percent_of_heat": 2.1}, {"branch": 2, "at": "q = (0, 1/21, 1/3)", "equivalent_wavevectors": 6, "frequency_cm-1": 28, "speed_km_per_s": 3.5, "lifetime_ps": 32, "percent_of_heat": 1.8}, {"branch": 3, "at": "q = (0, 0, 1/3)", "equivalent_wavevectors": 2, "frequency_cm-1": 31, "speed_km_per_s": 5.5, "lifetime_ps": 23, "percent_of_heat": 1.4}, {"branch": 3, "at": "q = (0, 1/21, 1/3)", "equivalent_wavevectors": 6, "frequency_cm-1": 39, "speed_km_per_s": 4.8, "lifetime_ps": 12, "percent_of_heat": 1.3}, {"branch": 1, "at": "q = (1/21, 1/21, 1/3)", "equivalent_wavevectors": 12, "frequency_cm-1": 35, "speed_km_per_s": 3.2, "lifetime_ps": 14, "percent_of_heat": 1.1}], "heat_capacity_weighted_anharmonic_linewidth_percent_of_frequency": 4.1, "cubic_forces_at_classical_thermal_displacements_percent_of_harmonic": 25, "four_phonon_percent_of_heat_carrying_phonons_scattering": 20, "tunnelling_percent_of_conductivity": 6}, "ground_state": {"method": "r²SCAN", "program": "dft", "energy_above_hull_meV_per_atom": 0, "magnetic_order": "none"}, "notes_on_the_results": {"notes": ["The conductivity would be 35% higher without four-phonon scattering, and 4% lower in the relaxation-time approximation.", "Our own correction for the longest sound waves, which phono3py's mesh samples poorly, gives 6% of the conductivity.", "The grains' walls are taken to scatter every phonon. The conductivity in grains includes 0.22 W/(m K) of tunnelling, which was calculated again with the walls' scattering added to the modes' widths. The values by axis within one grain include tunnelling.", "Tunnelling isn't calculated again for the mean values without four-phonon scattering and with one isotope of each element, but is held at 0.21 W/(m K).", "By the fitted force constants, the lowest optical mode at Γ is 76 cm⁻¹, moving the atoms mostly perpendicular to c, with 58% of its kinetic energy on Rb and 35% on Y; and the lowest mode of the waves that double the cell, at q = (0, 0, 3/2), is 55 cm⁻¹, moving the atoms mostly perpendicular to c, with 79% of its kinetic energy on Y and 21% on O. A mode can be low because its atoms are heavy, so these shares needn't show which atom is held most loosely.", "At 600 K its phonons are strongly damped. Heat then also shifts their frequencies, which is left out, and can change the value by a third or more.", "A separate calculation of its harmonic spectrum, by frozen waves, found no imaginary mode at its own wavevectors."]}, "run_times": {"this_property": ["Drawing of randomly displaced supercells: 1 s on 4 vCPUs (AMD EPYC).", "r²SCAN single point, 110 runs: from 6 s (16 atoms, 2×2×2 k-mesh) to 22 s (32 atoms, 12 k-points) on 4 vCPUs, summing to 19 min.", "r²SCAN single point, 2 runs (32 atoms, 18 k-points): 9 to 11 s each on 16 vCPUs (AMD EPYC).", "r²SCAN DFPT permittivity and Born charges with their ground state (4 atoms, 196 k-points, further k-points of its own for the field's response): 5 s on 4 vCPUs (Intel Xeon 6975P-C).", "phono3py and FourPhonon, phonon Boltzmann transport with three-phonon scattering and randomly sampled four-phonon processes, after a fit of force constants to given forces (4 atoms, 3,969 three-phonon q-points): 3.5 min on 16 vCPUs (AMD EPYC).", "Together these used 2.3 vCPU-hours."]}}